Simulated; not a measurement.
{"material": "Na(110) on LaAlO₃(10−14) (rhombohedral perovskite structure)", "family": "metal films on oxides and halides", "design": {"metal": "Na(110)", "substrate": "LaAlO3(10-14)"}, "interface": "Na(110) on LaAlO₃(10−14) (rhombohedral perovskite structure)", "metal_structure": "bcc", "model": "A clean film on a clean face, at 0 K. It is strained to a common cell with at least six of its atoms to a layer, and never to a smaller one or a multiple of that, even where the two lattices match, so it usually meets the face at many different sites. The work of adhesion is the work to part them, or twice the metal's surface energy if that is less. The contact angle follows from it by the Young–Dupré equation.", "method": "r²SCAN+rVV10 with PAW at 450 eV, in the DFT code. The learned potential PET-MAD searched for the face's reconstruction and the film's placing, and DFT relaxed the lowest that it found, with the ceramic's lower half held and the film's outer layers rigid. There is no dipole correction. Each material's crystal and surface energy, and an insulator's band edges, were calculated once beforehand, and aren't among this design's timed runs.", "check_against_measurements": {"summary": "The work of adhesion was compared with published wetting, mostly read at second hand (Harding 1970, Ogino 1973, Li 1992, Gladkikh 2015, and others). Nearly all is of liquid drops, whose works were divided by 0.78, the median ratio of the liquids' measured tensions to the calculated surface energies. On 46 pairs, changes were 0.73 J/m² off, against 0.84 for predicting none, but changes of substrate alone were no better than predicting none, and Fe, Co and Ni on silica came out about 1 J/m² too low. So the least change is supported only for a change of metal. A single contact angle, fitted to all pairs, does better, at 0.60. Pairs that reacted in the laboratory were left out, though some are allowed here, such as Ti on MgO. The angle was not scored, and the height and the barrier are unchecked. Three pairs that were found later, on Y₂O₃ and BaTiO₃, were missed by 0.4 to 0.6 J/m², and leave those figures nearly as they are. Only 16 of the listed crystals were compared, so the rest are unchecked, as are films of Sb, Bi and compounds.", "properties": {"work of adhesion": {"bar": "missed, with an error in a change of 0.73 J/m² where at most 0.45 was allowed, and 73% of signs right where 80% were needed", "least_change_taken_as_resolved": "0.8 J/m²"}}, "failed": {"a work of adhesion's change between two substrates": "an error in a change of 0.68 J/m², against a bar of 0.45 and 0.60 for predicting no change"}}, "known_limit": "The work to part is the strained film's, while the metal's surface energy is the unstrained one. The contact angle, the cap on the work of adhesion and any interface energy therefore mix the two, and may be biased where the strain changes the film's area by over 5%, as it does in this cell. The size of that bias wasn't calculated.", "warnings": ["A barrier below about 1 eV may be no barrier at all, since r²SCAN's Fermi level stops near its own conduction edge, which lies up to 0.8 eV below HSE06's."], "caution": "Some of these results are doubtful; see the notes after them.", "work_of_adhesion_J_per_m2": 0.53, "work_to_part_J_per_m2": 0.58, "work_to_part_before_sides_relax_J_per_m2": 0.77, "work_to_part_by_PET_MAD_J_per_m2": 0.62, "given_back_as_sides_relax_J_per_m2": {"film": 0.09, "ceramic": 0.1}, "contact_angle_degrees": 0, "metal_surface_energy_J_per_m2": 0.26, "ceramic_surface_energy_mean_of_both_faces_J_per_m2": 1.85, "first_layer_above_highest_ceramic_atom_angstrom": 1.72, "first_layer_to_nearest_ceramic_atom": {"Na–O": {"least_angstrom": 2.28, "mean_angstrom": 2.42, "film_atoms": 6, "film_atoms_near_the_least": 6, "near_means_within_angstrom": 0.35}, "Na–La": {"least_angstrom": 3.43, "mean_angstrom": 3.53, "film_atoms": 6, "film_atoms_near_the_least": 6, "near_means_within_angstrom": 0.35}, "Na–Al": {"least_angstrom": 3.13, "mean_angstrom": 3.41, "film_atoms": 6, "film_atoms_near_the_least": 4, "near_means_within_angstrom": 0.35}}, "in_the_top_angstrom_of_a_cell_of_the_bare_face": "4 O and 2 La", "area_angstrom2": 81.0, "film_principal_strains": [0.0384, 0.0375], "angle_as_laid_between_film_shortest_in_plane_bond_and_face_shortest_repeat_degrees": 19.5, "k_mesh": [4, 3, 1], "electron_barrier_with_HSE06_edges_eV": 0.59, "ceramic_HSE06_gap_on_its_mesh_eV": 5.29, "barrier_range_over_the_middle_atoms_eV": 0.21, "barrier_definition": "The bulk's HSE06 conduction edge, lined up on the electrostatic potential at the slab's middle atoms, less the slab's r²SCAN+rVV10 Fermi level. The range is the span of those atoms' line-ups. That span is between single sites of a thin, relaxed slab, and isn't the mean's error. In 173 test designs the innermost atoms alone moved the mean by at most about 0.25 eV.", "bulk_HSE06_and_r2SCAN_edges_seconds_on_16_CPUs": 36, "crystals": ["LaAlO₃ is indexed in R-3c, with a = 5.353 Å, c = 13.077 Å, as DFT relaxed it. It started from the Crystallography Open Database's entry 1521190, which PET-MAD relaxed first."], "structure_relaxed_by_PET_MAD": {"cell_angstrom": [[-6.174, -4.37, 0.0], [6.185, -8.739, 0.0], [0.0, 0.0, 31.769]], "elements": ["O", "O", "O", "O", "La", "La", "Al", "Al", "Al", "Al", "La", "La", "O", "O", "O", "O", "O", "O", "O", "O", "O", "O", "O", "O", "La", "La", "La", "La", "Al", "Al", "Al", "Al", "O", "O", "O", "O", "O", "O", "O", "O", "O", "O", "O", "O", "La", "La", "La", "La", "Al", "Al", "Al", "Al", "O", "O", "O", "O", "O", "O", "O", "O", "O", "O", "O", "O", "La", "La", "Al", "Al", "La", "La", "Al", "Al", "O", "O", "O", "O", "O", "O", "O", "O", "Na", "Na", "Na", "Na", "Na", "Na", "Na", "Na", "Na", "Na", "Na", "Na", "Na", "Na", "Na", "Na", "Na", "Na", "Na", "Na", "Na", "Na", "Na", "Na"], "positions_angstrom": [[-2.1, -3.542, 5.5], [0.993, -7.912, 5.5], [-4.033, -7.357, 5.5], [-0.94, -11.727, 5.5], [-3.088, -5.456, 6.442], [0.005, -9.826, 6.442], [-3.198, -8.553, 6.59], [-0.106, -12.923, 6.59], [0.142, -6.727, 6.59], [-2.95, -2.358, 6.59], [0.008, -3.283, 6.442], [3.1, -7.653, 6.442], [-4.602, -3.309, 6.476], [-1.509, -7.679, 6.476], [1.528, -5.425, 6.476], [4.621, -9.794, 6.476], [-0.852, -5.405, 7.612], [2.24, -9.774, 7.612], [0.799, -1.192, 7.612], [3.892, -5.561, 7.612], [-2.338, -3.126, 8.087], [0.755, -7.495, 8.087], [-3.719, -7.72, 8.087], [-0.627, -12.09, 8.087], [1.563, -5.452, 9.212], [4.655, -9.821, 9.212], [-1.523, -7.638, 9.212], [-4.616, -3.268, 9.212], [-1.523, -4.365, 9.183], [1.569, -8.734, 9.183], [-4.617, -6.54, 9.183], [-1.524, -10.909, 9.183], [0.078, -3.355, 9.175], [3.17, -7.725, 9.175], [-3.133, -5.365, 9.175], [-0.04, -9.735, 9.175], [0.663, -1.079, 10.459], [3.755, -5.448, 10.459], [-0.791, -5.57, 10.459], [2.301, -9.94, 10.459], [-2.165, -3.263, 10.608], [0.928, -7.633, 10.608], [-3.792, -7.511, 10.608], [-0.699, -11.88, 10.608], [-3.05, -5.444, 11.8], [0.029, -9.805, 11.8], [0.033, -3.263, 11.8], [3.12, -7.619, 11.797], [-3.059, -8.724, 11.875], [0.036, -13.095, 11.862], [0.028, -6.536, 11.876], [-3.064, -2.166, 11.862], [-4.546, -3.345, 11.922], [-1.454, -7.716, 11.922], [1.513, -5.36, 11.921], [4.607, -9.73, 11.921], [-0.858, -5.384, 13.03], [2.238, -9.761, 13.032], [0.814, -1.198, 13.03], [3.904, -5.576, 13.027], [-3.731, -7.678, 13.482], [-0.639, -12.058, 13.469], [-2.306, -3.145, 13.465], [0.79, -7.521, 13.474], [1.585, -5.425, 14.609], [4.683, -9.795, 14.535], [-1.403, -4.496, 14.49], [1.676, -8.855, 14.479], [-1.49, -7.622, 14.606], [-4.58, -3.245, 14.525], [-4.695, -6.395, 14.482], [-1.618, -10.758, 14.484], [0.048, -3.283, 14.652], [3.175, -7.676, 14.655], [-3.079, -5.377, 14.654], [0.012, -9.793, 14.641], [-5.515, -5.267, 15.674], [-2.436, -9.617, 15.658], [-0.603, -5.659, 15.656], [2.456, -10.005, 15.674], [0.353, -10.024, 17.129], [-3.071, -12.519, 17.186], [0.03, -15.837, 17.199], [3.265, -17.633, 17.767], [2.736, -13.952, 17.142], [-0.124, -19.448, 17.785], [-0.137, -8.75, 20.482], [-3.297, -10.952, 20.518], [-0.157, -12.951, 20.079], [2.987, -15.222, 20.468], [-3.116, -15.332, 20.077], [-0.088, -17.356, 20.534], [-0.188, -10.867, 23.293], [-3.275, -13.052, 23.293], [-0.184, -15.237, 23.293], [2.906, -17.422, 23.293], [2.903, -13.052, 23.293], [-0.18, -19.606, 23.293], [-0.19, -8.683, 26.269], [-3.277, -10.867, 26.269], [-0.186, -13.052, 26.269], [2.905, -15.237, 26.269], [-3.273, -15.237, 26.269], [-0.182, -17.422, 26.269]]}, "structure_relaxed_by_DFT": {"cell_angstrom": [[-6.174, -4.37, 0.0], [6.185, -8.739, 0.0], [0.0, 0.0, 31.769]], "elements": ["O", "O", "O", "O", "La", "La", "Al", "Al", "Al", "Al", "La", "La", "O", "O", "O", "O", "O", "O", "O", "O", "O", "O", "O", "O", "La", "La", "La", "La", "Al", "Al", "Al", "Al", "O", "O", "O", "O", "O", "O", "O", "O", "O", "O", "O", "O", "La", "La", "La", "La", "Al", "Al", "Al", "Al", "O", "O", "O", "O", "O", "O", "O", "O", "O", "O", "O", "O", "La", "La", "Al", "Al", "La", "La", "Al", "Al", "O", "O", "O", "O", "O", "O", "O", "O", "Na", "Na", "Na", "Na", "Na", "Na", "Na", "Na", "Na", "Na", "Na", "Na", "Na", "Na", "Na", "Na", "Na", "Na", "Na", "Na", "Na", "Na", "Na", "Na"], "positions_angstrom": [[-2.1, -3.542, 5.5], [0.993, -7.912, 5.5], [-4.033, -7.357, 5.5], [-0.94, -11.727, 5.5], [-3.088, -5.456, 6.442], [0.005, -9.826, 6.442], [-3.198, -8.553, 6.59], [-0.106, -12.923, 6.59], [0.142, -6.727, 6.59], [-2.95, -2.358, 6.59], [0.008, -3.283, 6.442], [3.1, -7.653, 6.442], [-4.602, -3.309, 6.476], [-1.509, -7.679, 6.476], [1.528, -5.425, 6.476], [4.621, -9.794, 6.476], [-0.852, -5.405, 7.612], [2.24, -9.774, 7.612], [0.799, -1.192, 7.612], [3.892, -5.561, 7.612], [-2.338, -3.126, 8.087], [0.755, -7.495, 8.087], [-3.719, -7.72, 8.087], [-0.627, -12.09, 8.087], [1.563, -5.452, 9.212], [4.655, -9.821, 9.212], [-1.523, -7.638, 9.212], [-4.616, -3.268, 9.212], [-1.523, -4.365, 9.183], [1.569, -8.734, 9.183], [-4.617, -6.54, 9.183], [-1.524, -10.909, 9.183], [0.078, -3.355, 9.175], [3.17, -7.725, 9.175], [-3.133, -5.365, 9.175], [-0.04, -9.735, 9.175], [0.663, -1.079, 10.459], [3.755, -5.448, 10.459], [-0.791, -5.57, 10.459], [2.301, -9.94, 10.459], [-2.165, -3.263, 10.608], [0.928, -7.633, 10.608], [-3.792, -7.511, 10.608], [-0.699, -11.88, 10.608], [-3.058, -5.449, 11.853], [0.026, -9.809, 11.853], [0.03, -3.264, 11.854], [3.114, -7.626, 11.853], [-3.06, -8.72, 11.886], [0.033, -13.091, 11.877], [0.031, -6.539, 11.886], [-3.062, -2.167, 11.877], [-4.543, -3.348, 11.888], [-1.45, -7.719, 11.885], [1.509, -5.353, 11.887], [4.603, -9.724, 11.887], [-0.868, -5.368, 13.007], [2.229, -9.74, 13.015], [0.828, -1.208, 13.015], [3.918, -5.585, 13.007], [-3.722, -7.678, 13.425], [-0.629, -12.064, 13.424], [-2.311, -3.129, 13.424], [0.788, -7.51, 13.424], [1.576, -5.426, 14.636], [4.676, -9.8, 14.578], [-1.416, -4.481, 14.483], [1.663, -8.839, 14.488], [-1.498, -7.627, 14.629], [-4.592, -3.25, 14.566], [-4.686, -6.411, 14.489], [-1.612, -10.771, 14.482], [0.041, -3.282, 14.562], [3.181, -7.681, 14.572], [-3.087, -5.36, 14.573], [0.01, -9.798, 14.566], [-5.515, -5.266, 15.653], [-2.435, -9.621, 15.63], [-0.619, -5.65, 15.629], [2.456, -10.005, 15.655], [0.417, -10.001, 17.118], [-3.1, -12.552, 17.198], [0.083, -15.767, 17.233], [3.316, -17.726, 17.782], [2.749, -13.963, 17.117], [-0.176, -19.361, 17.787], [-0.13, -8.784, 20.408], [-3.338, -11.01, 20.496], [-0.178, -12.888, 19.936], [3.008, -15.208, 20.395], [-3.07, -15.394, 19.944], [-0.021, -17.312, 20.508], [-0.184, -10.877, 23.242], [-3.271, -13.061, 23.242], [-0.18, -15.246, 23.242], [2.91, -17.431, 23.242], [2.907, -13.061, 23.242], [-0.176, -19.616, 23.242], [-0.186, -8.692, 26.218], [-3.273, -10.877, 26.218], [-0.182, -13.061, 26.218], [2.909, -15.246, 26.218], [-3.269, -15.246, 26.218], [-0.178, -17.431, 26.218]]}, "work_of_adhesion_is_capped": "The calculated work to part is larger than the metal's own work of cohesion, so the work of adhesion is the latter. The work to part is the interface's, and a margin of under about 0.1 J/m² doesn't settle which would break first.", "notes_on_the_results": {"warnings": ["The first layer's atoms have moved sideways against one another by 0.7 Å in rms, so that layer has turned or rearranged under the rest of the film, and the results are for that structure. In PET-MAD this placing takes 0.62 J/m² to part, against a median of 0.62 for all 16."]}, "run_times": ["search of a film's placings with PET-MAD (104 atoms): 135 s on 16 vCPUs (AMD EPYC).", "r²SCAN+rVV10 relaxation of a slab, 5 runs (24 to 104 atoms): 29 to 366 s each on 16 vCPUs (AMD EPYC, Intel Xeon).", "r²SCAN+rVV10 levels of a slab (104 atoms): 66 s on 16 vCPUs (AMD EPYC)."]}